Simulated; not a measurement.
{"material": "Au(001) on NbO(110) (niobium monoxide structure)", "family": "metal films on metallic oxides", "design": {"metal": "Au(001)", "substrate": "NbO(110)"}, "interface": "Au(001) on NbO(110) (niobium monoxide structure)", "metal_structure": "fcc", "model": "A clean film on a clean face, at 0 K. It is strained to a common cell with at least six of its atoms to a layer, and never to a smaller one or a multiple of that, even where the two lattices match, so it usually meets the face at many different sites. The work of adhesion is the work to part them, or twice the metal's surface energy if that is less. The contact angle follows from it by the Young–Dupré equation.", "method": "r²SCAN+rVV10 with PAW at 450 eV, in the DFT code. The learned potential PET-MAD searched for the face's reconstruction and the film's placing, and DFT relaxed the lowest that it found, with the ceramic's lower half held and the film's outer layers rigid. There is no dipole correction. Each material's crystal and surface energy, and an insulator's band edges, were calculated once beforehand, and aren't among this design's timed runs.", "check_against_measurements": {"summary": "No measurement of wetting was found for these crystals, so the values are unchecked. On insulating oxides and halides, the same method's changes were 0.73 J/m² off, against 0.84 for predicting none.", "properties": {}}, "caution": "Some of these results are doubtful; see the notes after them.", "work_of_adhesion_J_per_m2": 2.74, "work_to_part_J_per_m2": 2.74, "work_to_part_before_sides_relax_J_per_m2": 2.91, "work_to_part_by_PET_MAD_J_per_m2": 2.15, "given_back_as_sides_relax_J_per_m2": {"film": 0.07, "ceramic": 0.11}, "contact_angle_degrees": 15, "metal_surface_energy_J_per_m2": 1.39, "ceramic_surface_energy_mean_of_both_faces_J_per_m2": 2.82, "first_layer_above_highest_ceramic_atom_angstrom": 1.98, "first_layer_to_nearest_ceramic_atom": {"Au–Nb": {"least_angstrom": 2.7, "mean_angstrom": 2.81, "film_atoms": 6, "film_atoms_near_the_least": 6, "near_means_within_angstrom": 0.35}, "Au–O": {"least_angstrom": 2.6, "mean_angstrom": 2.89, "film_atoms": 6, "film_atoms_near_the_least": 2, "near_means_within_angstrom": 0.35}}, "in_the_top_angstrom_of_a_cell_of_the_bare_face": "1 Nb and 1 O", "area_angstrom2": 50.1, "film_principal_strains": [0.0264, -0.0323], "angle_as_laid_between_film_shortest_in_plane_bond_and_face_shortest_repeat_degrees": 0.0, "k_mesh": [4, 3, 1], "crystals": ["NbO is indexed in Pm-3m, with a = 4.208 Å, as DFT relaxed it. It started from the Crystallography Open Database's entry 1010410, which PET-MAD relaxed first."], "structure_relaxed_by_PET_MAD": {"cell_angstrom": [[-5.952, 0.0, 0.0], [0.0, -8.417, 0.0], [0.0, 0.0, 26.719]], "elements": ["Nb", "Nb", "Nb", "Nb", "O", "O", "O", "O", "Nb", "Nb", "O", "O", "Nb", "Nb", "Nb", "Nb", "O", "O", "O", "O", "Nb", "Nb", "O", "O", "Nb", "Nb", "Nb", "Nb", "O", "O", "O", "O", "Nb", "Nb", "O", "O", "Au", "Au", "Au", "Au", "Au", "Au", "Au", "Au", "Au", "Au", "Au", "Au", "Au", "Au", "Au", "Au", "Au", "Au", "Au", "Au", "Au", "Au", "Au", "Au"], "positions_angstrom": [[-4.476, -2.105, 5.609], [-4.476, -6.314, 5.609], [-1.476, -2.103, 5.612], [-1.476, -6.312, 5.612], [-1.502, -4.209, 5.503], [-1.502, -0.0, 5.503], [-4.45, -4.209, 5.5], [-4.45, -0.001, 5.5], [-2.976, -4.21, 6.93], [-2.976, -0.001, 6.93], [-5.951, -2.105, 7.029], [-5.951, -6.314, 7.029], [-1.488, -2.104, 8.488], [-1.488, -6.313, 8.488], [-4.464, -2.104, 8.488], [-4.464, -6.313, 8.488], [-4.464, -4.208, 8.488], [-4.464, 0.0, 8.488], [-1.488, -4.208, 8.488], [-1.488, 0.0, 8.488], [0.001, -4.301, 9.999], [0.001, 0.087, 9.998], [-2.978, -2.105, 9.958], [-2.977, -6.311, 9.953], [-4.393, -2.103, 11.579], [-4.464, -6.313, 11.532], [-1.557, -2.101, 11.572], [-1.487, -6.311, 11.523], [-1.487, -4.211, 11.484], [-1.49, -8.41, 11.48], [-4.468, -4.213, 11.492], [-4.465, -8.412, 11.491], [-2.973, -4.014, 12.95], [-2.971, -0.194, 12.955], [-0.003, -2.096, 12.647], [-0.003, -6.314, 12.72], [-7.403, -4.926, 14.986], [-7.5, -2.107, 14.742], [-7.402, -7.707, 14.992], [-10.446, -4.925, 14.986], [-10.335, -2.107, 14.727], [-10.448, -7.706, 14.988], [-8.926, -6.315, 17.087], [-8.927, -3.49, 17.056], [-8.925, -0.724, 17.057], [-5.948, -6.315, 17.123], [-5.949, -3.47, 16.987], [-5.945, -0.746, 16.993], [-7.439, -4.911, 19.169], [-7.439, -2.106, 19.169], [-7.439, -7.717, 19.169], [-10.415, -4.911, 19.169], [-10.415, -2.106, 19.169], [-10.415, -7.717, 19.169], [-8.927, -6.314, 21.219], [-8.927, -3.508, 21.219], [-8.927, -0.703, 21.219], [-5.951, -6.314, 21.219], [-5.951, -3.508, 21.219], [-5.951, -0.703, 21.219]]}, "structure_relaxed_by_DFT": {"cell_angstrom": [[-5.952, 0.0, 0.0], [0.0, -8.417, 0.0], [0.0, 0.0, 26.719]], "elements": ["Nb", "Nb", "Nb", "Nb", "O", "O", "O", "O", "Nb", "Nb", "O", "O", "Nb", "Nb", "Nb", "Nb", "O", "O", "O", "O", "Nb", "Nb", "O", "O", "Nb", "Nb", "Nb", "Nb", "O", "O", "O", "O", "Nb", "Nb", "O", "O", "Au", "Au", "Au", "Au", "Au", "Au", "Au", "Au", "Au", "Au", "Au", "Au", "Au", "Au", "Au", "Au", "Au", "Au", "Au", "Au", "Au", "Au", "Au", "Au"], "positions_angstrom": [[-4.476, -2.105, 5.609], [-4.476, -6.314, 5.609], [-1.476, -2.103, 5.612], [-1.476, -6.312, 5.612], [-1.502, -4.209, 5.503], [-1.502, -0.0, 5.503], [-4.45, -4.209, 5.5], [-4.45, -0.001, 5.5], [-2.976, -4.21, 6.93], [-2.976, -0.001, 6.93], [-5.951, -2.105, 7.029], [-5.951, -6.314, 7.029], [-1.488, -2.104, 8.488], [-1.488, -6.313, 8.488], [-4.464, -2.104, 8.488], [-4.464, -6.313, 8.488], [-4.464, -4.208, 8.488], [-4.464, 0.0, 8.488], [-1.488, -4.208, 8.488], [-1.488, 0.0, 8.488], [0.0, -4.231, 9.958], [0.0, 0.022, 9.958], [-2.976, -2.105, 9.936], [-2.976, -6.313, 9.972], [-4.417, -2.105, 11.508], [-4.42, -6.313, 11.575], [-1.531, -2.105, 11.505], [-1.529, -6.313, 11.572], [-1.482, -4.21, 11.45], [-1.482, -8.417, 11.45], [-4.467, -4.21, 11.451], [-4.467, -8.417, 11.45], [-2.974, -4.105, 12.885], [-2.974, -0.105, 12.885], [0.001, -2.104, 12.62], [0.0, -6.314, 12.691], [-7.4, -4.929, 14.958], [-7.53, -2.106, 14.69], [-7.4, -7.701, 14.958], [-10.453, -4.929, 14.956], [-10.319, -2.106, 14.688], [-10.453, -7.701, 14.957], [-8.926, -6.315, 17.012], [-8.926, -3.488, 16.973], [-8.926, -0.726, 16.973], [-5.95, -6.314, 17.043], [-5.95, -3.47, 16.912], [-5.95, -0.742, 16.913], [-7.439, -4.913, 19.024], [-7.439, -2.107, 19.024], [-7.439, -7.718, 19.024], [-10.414, -4.913, 19.024], [-10.414, -2.107, 19.024], [-10.414, -7.718, 19.024], [-8.927, -6.315, 21.075], [-8.927, -3.51, 21.075], [-8.927, -0.704, 21.075], [-5.951, -6.315, 21.075], [-5.951, -3.51, 21.075], [-5.951, -0.704, 21.075]]}, "notes_on_the_results": {"known_limit": "There is no Hubbard U, and no spin unless the metal is a magnet, so the oxide's metal ions at the cut face may be poorly described. "}, "run_times": ["search of a film's placings with PET-MAD (60 atoms): 51 s on 16 vCPUs (AMD EPYC).", "r²SCAN+rVV10 relaxation of a slab, 5 runs (24 to 60 atoms): 50 to 293 s each on 16 vCPUs (AMD EPYC, Intel Xeon)."]}